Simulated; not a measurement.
{"formula": "Sr2MgZn", "space_group": "P4/mmm", "property": "plasma frequency and Fermi velocity", "method": {"name": "r²SCAN", "program": "The DFT code and BoltzTraP2 26.3.1", "known_error": "In our tests on 28 metals, its plasma frequencies missed the measured ones by 13% in the median and were mostly too high, most of all in the magnets Fe and FeSn, at 1.7 and 2.6 times the measured."}, "notes": ["BoltzTraP2 interpolated the bands from 936 irreducible k-points. The sums over the Fermi surface are at 300 K, without spin–orbit coupling. The plasma frequency is Drude's, unscreened. All electrons are taken to have one mean free path λ, which isn't calculated. Correlations that make electrons heavier are left out."], "structure": {"cell": {"a": 3.962, "c": 8.382}, "sites": [["Sr", "2g", 0, 0, 0.2753], ["Mg", "1c", 0.5, 0.5, 0], ["Zn", "1d", 0.5, 0.5, 0.5]], "relaxed_in": "r²SCAN", "starting_structure": "a calculated one from the Alexandria database"}, "values": {"plasma_frequency_eV": 4.29, "rms_fermi_velocity_1e5_m_per_s": 5.58, "resistivity_times_mean_free_path_1e-16_ohm_m2": 16.4, "lowest_plasma_frequency_eV": 4.16, "highest_plasma_frequency_eV": 4.36, "resistivity_times_mean_free_path_along_best_axis_1e-16_ohm_m2": 16.2, "resistivity_times_mean_free_path_along_worst_axis_1e-16_ohm_m2": 16.4}, "ground_state": {"method": "r²SCAN", "program": "dft", "energy_above_hull_meV_per_atom": 39, "magnetic_order": "none"}, "notes_on_the_results": {"notes": ["The plasma frequency is 4.36 eV in the ab plane and 4.16 along c, with a root mean square of 4.29. On their own k-mesh, these sums have 0.74 states per eV and atom at the Fermi level.", "The resistivity times λ is 16.4 × 10⁻¹⁶ Ω m² in the ab plane and 16.2 along c, with a harmonic mean of 16.4."]}, "run_times": {"this_property": ["r²SCAN single point with band energies, 6 runs (4 atoms, 384 k-points): from 12 s (bands at 164 k-points) to 20 s (bands at 320 k-points) on 4 vCPUs (AMD EPYC), summing to 96 s.", "r²SCAN single point with band energies (4 atoms, 384 k-points, bands at 936 k-points): 9 s on 16 vCPUs (AMD EPYC).", "BoltzTraP2, band interpolation and Boltzmann transport, 4 runs (4 atoms, 5 bands): from 12 s (72 irreducible k-points) to 16 s (936 irreducible k-points) on 4 vCPUs (AMD EPYC), summing to 57 s.", "Together these used 13 vCPU-minutes."]}}